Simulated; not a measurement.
{"step": "N(CH3)2* → CH3NCH2* + H*", "covered_by": "Si*, 21 in the cell, or 13.7 a nm²", "face": "NbSi₂(10-12)", "about": "Part of a network of reactions for the thermal atomic layer deposition of NbSi2 on itself. The slab was cut from the crystal at rev-vdW-DF2's lattice (a = 4.810, c = 6.607 Å), and is 7.6 Å thick, with its lowest 52% of atoms held and Si outermost. In rev-vdW-DF2 it had the lowest surface energy, by only 1 to 3%, of 24 endings of 6 low-index faces that aren't polar, each in its smallest cell, at chemical potentials midway between those of the film's equilibria with its two neighbouring solids. In rev-vdW-DF2's tests of this slab with Cl, CO and an adatom, a finer k-mesh than the energies' moved an energy of adsorption by up to 0.006 eV (0.5%), a wider cell (where the site was the same) by 0.01 eV (1.0%), and more held layers by 0.03 eV (2.5%), where the percentages are of those energies' mean size.", "method": "Plane-wave PAW DFT in our DFT code. rev-vdW-DF2 made the structures and vibrations, from starts that learned potentials proposed, and r²SCAN+rVV10, optB88-vdW and RPBE are single points on those structures. optB88-vdW is close kin to rev-vdW-DF2, so their agreement shows little. RPBE has no dispersion, so it binds large fragments too weakly, to the slab and to each other. A star marks what is adsorbed. Energies are electronic, with no zero-point energy unless they say so. PET-MAD ran with D3 dispersion. The slab is Nb27Si60, with its lowest 45 atoms held, in a cell of 1.53 nm² by 27.5 Å, with a dipole correction. Its k-mesh is 2×2 shifted for structures and 3×3 shifted for energies, which are extrapolated from a Gaussian smearing of 0.2 eV. Each energy had a search for lower electronic states. rev-vdW-DF2's also tested for a magnet, and the other methods have spin only where it found one. In a bond or a structure the slab's atoms are marked (s) and the layer's (l), and z is from the slab's highest atom under the layer alone. Atoms count as bonded within 1.22 times the sum of their covalent radii plus 0.1 Å, and hollows of different stacking aren't told apart. Wavenumbers are with the slab held still, so by the reduced mass the stretch of a bond to one of its atoms is too low, by up to about half where that atom is much the lighter. The layer is held still too, so the stretch of a heavy atom's bond to one of its light atoms can be several times too low. The layer serves as the surface. Its atoms stay near their places in the lowest arrangement found in which all touch the slab, and none of the slab's moves by over about 1.8 Å. Each energy is taken against that layer alone. Whatever the equation names is added to the whole layer. Whether such a layer would form, or last at a process's temperature, isn't tested here. Each reactant and product is at its lowest found, in a cell of its own with the whole layer.", "the_layer_alone_in_rev-vdW-DF2": {"copies_by_their_bonds": {"Si to 1 Nb and 1 Si": 9, "Si to 1 Si": 4, "Si to 2 Nb and 2 Si": 2, "Si to 1 Nb and 3 Si": 2, "Si to 1 Nb and 2 Si": 2, "Si to 2 Nb and 1 Si": 1, "Si to 2 Si": 1}, "contacts_of_bonding_length_between_copies": {"Si–Si": 29}}, "search": "The learned potential PET-MAD began 18 scans and 40 guesses with the bonds half made, and refined the lowest. DFT tried 3 of its lowest paths, and a lower one may exist. Moves between sites are taken to be faster than the step.", "known_errors": ["Against 15 barriers of small molecules on Ru, Rh, Ir and NiAl, derived from measurements (three are those of functionals that match molecular beams, one of them RPBE), the mean absolute error was 0.41 eV (46% of the mean size) in rev-vdW-DF2, 0.50 (55%) in r²SCAN+rVV10, 0.35 (39%) in optB88-vdW and 0.16 (18%) in RPBE. On average rev-vdW-DF2 put the 7 from the gas 0.56 eV (77%) too low, the 5 splittings on the surface 0.29 eV (31%) too low and the 3 recombinations 0.28 eV (22%) too high. In rev-vdW-DF2, 29 differences between them of over 0.2 eV (0.87 on average) were 58% off, and 86% had the right sign. So rev-vdW-DF2 missed our pass mark (0.2 eV and 25%, with differences under 50% off and 85% right in sign). RPBE met it. Trends between faces are barely tested. No measured case had a halogen, a precursor or a large ligand, or was on Mo or a silicide.", "That check is of clean faces. Among spectators only two values were checked, water's binding among O on Ru and CO's barrier to burning among O on Rh (with 0.44 of a layer, against the measured 0.5), and the mean absolute error was 0.18 eV (20% of the mean size) in rev-vdW-DF2, 0.33 (37%) in r²SCAN+rVV10, 0.18 (21%) in optB88-vdW and 0.27 (30%) in RPBE. These are too few for a pass.", "A lower arrangement may exist. A fragment that is no step's reactant has seldom had such a start.", "Of 161 random states and tops on covered faces, a search twice as long from another seed found one lower by over 0.1 eV for 29 (18%), by 1.12 eV at most, and only a higher one for 25. It found one for 1 of the 2 that had none.", "In 14 random cases with no spin in the narrower cells, VASP's r²SCAN+rVV10 gave the saddles' heights over their two ends within 0.008 eV of this program's on average (1.0% of their mean size), and 0.04 eV at worst."], "outcome": "The top is a saddle that was converged on DFT's forces, with a negative curvature along its mode. DFT relaxations from its two sides gave the structures before and after it. Those could stop at 0.05 eV/Å, so either may be a shelf and no true minimum.", "top_above_the_reactants_eV": {"covered": {"rev-vdW-DF2": 1.22, "r²SCAN+rVV10": 1.27, "optB88-vdW": 1.16, "RPBE": 1.32, "range": "0.16 eV, 13% of their mean size (0.11 eV without RPBE)"}, "clean": {"rev-vdW-DF2": 1.36, "r²SCAN+rVV10": 1.52, "optB88-vdW": 1.45, "RPBE": 1.46}}, "top_above_the_products_eV": {"covered": {"rev-vdW-DF2": 1.3, "r²SCAN+rVV10": 1.39, "optB88-vdW": 1.17, "RPBE": 1.0, "range": "0.39 eV, 32% of their mean size (0.22 eV without RPBE)"}, "clean": {"rev-vdW-DF2": 1.09, "r²SCAN+rVV10": 1.24, "optB88-vdW": 1.17, "RPBE": 1.08}}, "reaction_energy_eV": {"covered": {"rev-vdW-DF2": -0.08, "r²SCAN+rVV10": -0.12, "optB88-vdW": -0.01, "RPBE": 0.32, "range": "0.44 eV, 332% of their mean size (0.11 eV without RPBE)", "signs": "differ, but only by RPBE's"}, "clean": {"rev-vdW-DF2": 0.27, "r²SCAN+rVV10": 0.28, "optB88-vdW": 0.28, "RPBE": 0.38}}, "rise_of_the_top_from_the_clean_face_eV": {"rev-vdW-DF2": 0.16, "r²SCAN+rVV10": -0.01, "optB88-vdW": -0.09, "RPBE": -0.2, "range": "0.36 eV, 313% of their mean size (0.25 eV without RPBE)", "signs": "differ"}, "rates": {"about": "By transition-state theory, at kT/h over the highest in free energy of the top and the two sides, with no tunnelling, diffusion or count of equivalent paths. Where two fragments meet, a constant is per site, and is to be multiplied by both coverages. The adsorbate's atoms vibrate harmonically on a rigid slab, with imaginary modes and those under 50 cm⁻¹ raised to that, which understates the entropy of what is loosely bound. They leave out the layer's own vibrations and the entropy of its arrangements.", "°C": [200, 300, 400], "forward": {"rev-vdW-DF2_zero_point_change_to_the_top_eV": -0.15, "rev-vdW-DF2_prefactor_over_the_top_at_300_°C_per_s": "2.9e+12", "log10_rate_constant_per_s": {"rev-vdW-DF2": [1.0, 3.0, 4.5], "r²SCAN+rVV10": [0.4, 2.6, 4.1], "optB88-vdW": [1.6, 3.5, 4.9], "RPBE": [0.0, 2.2, 3.8], "range": [1.6, 1.3, 1.1], "range_without_RPBE": [1.2, 0.9, 0.8]}}, "backward": {"rev-vdW-DF2_zero_point_change_to_the_top_eV": -0.04, "rev-vdW-DF2_prefactor_over_the_top_at_300_°C_per_s": "3.3e+13", "log10_rate_constant_per_s": {"rev-vdW-DF2": [0.1, 2.5, 4.2], "r²SCAN+rVV10": [-0.9, 1.7, 3.5], "optB88-vdW": [1.4, 3.6, 5.1], "RPBE": [3.3, 5.1, 6.4], "range": [4.2, 3.4, 2.9], "range_without_RPBE": [2.3, 1.9, 1.6]}}}, "in_rev-vdW-DF2": {"apart": {"N(CH3)2*": "N to 1 Si", "CH3NCH2*": "C to 1 Si; N to 1 Si", "H*": "H to 1 Si"}, "along_the_path": {"before": {"eV_against_the_top_on_the_structures_mesh": -1.16, "parting_C6–H8_Å": 1.11, "bonded": "N to 1 Si"}, "top": {"eV_against_the_top_on_the_structures_mesh": 0.0, "parting_C6–H8_Å": 1.76, "bonded": "N to 1 Si; H to 1 Si"}, "after": {"eV_against_the_top_on_the_structures_mesh": -0.41, "parting_C6–H8_Å": 3.04, "bonded": "N to 1 Si; H to 1 Si"}}, "at_the_top": {"bonds_to_the_slab_Å": {"N5–Si(l)": [1.86], "H8–Si(l)": [1.63]}, "own_bonds_Å": {"C1–H2": 1.1, "C1–H3": 1.1, "C1–H4": 1.1, "C1–N5": 1.47, "N5–C6": 1.33, "C6–H7": 1.09, "C6–H9": 1.09}, "bader_charge_e": -0.79, "bader_charges_e": {"C1": 0.32, "H2": 0.02, "H3": 0.04, "H4": 0.03, "N5": -1.39, "C6": 0.5, "H7": 0.06, "H8": -0.45, "H9": 0.08}, "work_function_eV": {"the_layer_alone": 4.68, "with_it": 3.88}, "wavenumbers_cm-1": "579i 62 78 108 186 254 325 443 530 607 867 930 1027 1070 1096 1218 1316 1398 1403 1428 1443 1493 2929 2980 3003 3036 3095", "structure_Å": "C1 0.00 0.00 5.04; H2 -0.05 -0.25 6.11; H3 -0.90 0.56 4.76; H4 0.88 0.64 4.86; N5 0.07 -1.23 4.24; C6 0.70 -2.29 4.76; H7 0.97 -2.28 5.82; H8 2.25 -2.22 3.93; H9 0.58 -3.26 4.26; Si(l) 0.11 -1.11 2.39; Si(l) 2.50 -1.53 2.47"}}, "doubts": ["Some of these results are doubtful; see the notes after them."], "notes_on_the_results": {"doubts": ["N(CH3)2* moves distant atoms of the slab or the layer by up to 0.54 Å, so its energy may include a change of the face itself.", "CH3NCH2* moves an atom of the slab or the layer by 1.58 Å, so it doesn't simply lie on the face as that was cut.", "The top moves an atom of the slab or the layer by 1.13 Å, so it doesn't simply lie on the face as that was cut."]}, "run_times": ["a search for a fragment's layers with the learned potential PET-MAD (120 atoms): 4,608 s on 16 vCPUs (AMD EPYC).", "anneals by molecular dynamics, and relaxations with a learned potential, and not DFT (108 atoms): 109 s on one shared H100.", "relaxations with a learned potential, and not DFT (108 atoms): 1 s on one shared H100.", "rev-vdW-DF2 relaxation of a slab in our DFT code, 5 runs (108 atoms): 69 to 141 s each on 16 vCPUs (AMD EPYC, Intel Xeon).", "rev-vdW-DF2 single point on a slab in our DFT code, with a search for lower electronic states, 4 runs (108 to 117 atoms): 25 to 1,288 s each on 16 vCPUs (AMD EPYC, Intel Xeon).", "a search for a fragment's poses with the learned potential PET-MAD (117 atoms): 801 s on 16 vCPUs (Intel Xeon).", "a search for a step's saddles with the learned potential PET-MAD (117 atoms): 957 s on 16 vCPUs (Intel Xeon).", "rev-vdW-DF2 search for a saddle and its ends in our DFT code, with the learned potential PET-MAD choosing the steps (117 atoms): 3,047 s on 16 vCPUs (Intel Xeon).", "r²SCAN+rVV10 single point on a slab in our DFT code, with a search for lower electronic states, 2 runs (108 to 117 atoms): 311 to 526 s each on 16 vCPUs (Intel Xeon).", "optB88-vdW single point on a slab in our DFT code, with a search for lower electronic states, 2 runs (108 to 117 atoms): 68 to 140 s each on 16 vCPUs (AMD EPYC, Intel Xeon).", "RPBE single point on a slab in our DFT code, with a search for lower electronic states, 2 runs (108 to 117 atoms): 69 to 109 s each on 16 vCPUs (AMD EPYC, Intel Xeon).", "rev-vdW-DF2 force constants of an adsorbate by finite differences in our DFT code, 2 runs (117 atoms): 542 to 963 s each on 16 vCPUs (AMD EPYC, Intel Xeon)."]}